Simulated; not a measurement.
{"formula": "Y2ScAl6", "space_group": "P6/mmm", "property": "plasma frequency and Fermi velocity", "method": {"name": "r²SCAN", "program": "The DFT code and BoltzTraP2 26.3.1", "known_error": "In our tests on 28 metals, its plasma frequencies missed the measured ones by 13% in the median and were mostly too high, most of all in the magnets Fe and FeSn, at 1.7 and 2.6 times the measured."}, "notes": ["BoltzTraP2 interpolated the bands from 120 irreducible k-points. The sums over the Fermi surface are at 300 K, without spin–orbit coupling. The plasma frequency is Drude's, unscreened. All electrons are taken to have one mean free path λ, which isn't calculated. Correlations that make electrons heavier are left out."], "values": {"plasma_frequency_eV": 4.65, "rms_fermi_velocity_1e5_m_per_s": 6.73, "resistivity_times_mean_free_path_1e-16_ohm_m2": 16.2, "lowest_plasma_frequency_eV": 3.91, "highest_plasma_frequency_eV": 5.86, "resistivity_times_mean_free_path_along_best_axis_1e-16_ohm_m2": 10.4, "resistivity_times_mean_free_path_along_worst_axis_1e-16_ohm_m2": 22.5}, "structure": {"cell": {"a": 7.81, "c": 3.426}, "sites": [["Y", "2c", "1/3", "2/3", 0], ["Sc", "1a", 0, 0, 0], ["Al", "6k", 0.3299, 0, 0.5]], "relaxed_in": "r²SCAN", "starting_structure": "a calculated one from the Alexandria database"}, "ground_state": {"method": "r²SCAN", "program": "dft", "energy_above_hull_meV_per_atom": 58, "magnetic_order": "none"}, "notes_on_the_results": {"notes": ["The plasma frequency is 3.91 eV in the ab plane and 5.86 along c, with a root mean square of 4.65. On their own k-mesh, these sums have 0.37 states per eV and atom at the Fermi level.", "The resistivity times λ is 22.5 × 10⁻¹⁶ Ω m² in the ab plane and 10.4 along c, with a harmonic mean of 16.2."]}, "run_times": {"this_property": ["r²SCAN single point with band energies (9 atoms, 300 k-points, bands at 56 k-points): 6 s on 4 vCPUs (AMD EPYC).", "r²SCAN single point with band energies, 2 runs (9 atoms, 300 k-points): 6 s (bands at 120 k-points) and 8 s (bands at 320 k-points) on 16 vCPUs (AMD EPYC).", "BoltzTraP2, band interpolation and Boltzmann transport, 2 runs (9 atoms, 7 bands): 9 s (56 irreducible k-points) and 13 s (120 irreducible k-points) on 4 vCPUs (AMD EPYC).", "Together these used 5.6 vCPU-minutes."]}}